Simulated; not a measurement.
{"formula": "Sr3Al2As4", "space_group": "C2/c", "property": "barrier to an ion's migration", "of": {"ion": "As", "charge": -3, "mechanism": "vacancy", "path": "the easiest"}, "method": {"name": "HSE06 in a supercell, on paths from nudged elastic bands in the learned potential PET-MAD", "program": "The DFT code, with UPET 0.3.1 and ASE 3.30 for the paths", "known_error": "In our tests on 21 barriers of charged defects in insulators, nearly all of them vacancies, HSE06 missed the measured one by 0.16 eV on average and was too low in 17, where r²SCAN missed by 0.13 eV; none of those had a charge of over 2, for which supercells err more."}, "notes": ["The barrier is the least energy, above the lowest form of one isolated vacancy, at which the hops that were found join into an endless path. The energy to make the vacancy, its binding to other defects, and zero-point motion are left out.", "The potential's own figures come from structures that the learned potential PET-MAD relaxed and DFT didn't. The potential was trained on r²SCAN, and has no notion of charge.", "HSE06 samples the supercell's whole zone with one special k-point.", "Within one search, any second potential only recalculates the energies, with no atom moved, and its figures aren't given here.", "An element's sites are numbered in the order in which the structure lists them.", "The search follows a limited number of forms and hops, and can miss a lower path.", "Fixed settings of the search for hops, unless a run says otherwise: BFGS relaxes the defect's forms to 0.015 eV/Å or for 150 steps, whichever comes first. Each hop is first relaxed halfway along, in up to 5 of the roomiest ways past the atoms in between. Only hops that may bear on a barrier, and a few more, get a band, by one of those ways. Another way gets one only if its middle lies below that band's top, so a lower way can be missed. A band starts with 5 to 9 images between its ends, and has springs of 1 eV/Å² and the improved tangent. FIRE moves it to 0.3 eV/Å or for 25 steps, and then, with its top image climbing and looser limits for the others, to 0.04 eV/Å or for 80 steps. A band that passes a resting place is split there. A top image that hasn't settled is then moved on its own, by BFGS. A hop is given up if its ends relax to other places, if over 0.12 eV/Å is left on its top image, or if an atom jumps over 2.2 Å between images. In a larger cell BFGS relaxes each form and saddle to 0.01 eV/Å or for 110 steps, with a saddle kept from moving along its unstable mode, or along its band if none is found. It counts as lost there if its fastest atom's distance to one of its 4 nearest neighbours changes by over 0.3 Å. Any band still running 120 minutes into the search is stopped, and so is any relaxation at 180 minutes.", "Fixed settings of the denser bands in PET-MAD: up to 12 hops that still have no saddle, and may decide the easiest path or the barrier that was asked for, get such bands from two starts, and keep the lower. Those have 7 to 35 images between their ends, whatever number the run has set, and springs of 5 eV/Å². FIRE moves them whole for up to 250 steps, and only then do their top images climb, by BFGS. They are given up 220 minutes into the search, and in this potential the search's other two limits on time are 180 minutes longer than usual.", "Fixed settings of DFT's correction of a hop: it takes up to 10 quasi-Newton steps, which start from the potential's force constants and move no atom over 0.2 Å. They end once the next is predicted to change the energy by under 0.02 eV, or 0.06 after the last that is allowed, and that change is added. A saddle whose first forces reach 0.15 eV/Å (rms) is also tested by a step off it, if any step is left. HSE06 takes its own such steps after the semilocal functional's, from that one's geometry and force constants wherever it has settled the cell.", "The remaining notes are on the crystal's structure and ground state.", "The gap in r²SCAN+rVV10 is typically 20 to 30% too narrow, by our tests."], "caution": "Some of these results are doubtful; see the notes after them.", "values": {"barrier_eV": 0.9, "path_crosses_the_crystal": "along c", "hops_calculated_in_DFT": [{"between": "As2 and As2", "length_Å": 3.81, "direction": "in the bc plane", "saddle_above_the_lowest_form_eV": 0.9}], "energy_above_the_lowest_form_eV": {"As2": 0.0, "As1": 0.66}, "neighbours_of_the_moving_ion": {"at_the_limiting_saddle": "1 Al at 2.33 Å and 3 Sr at 2.92 to 3.20 Å", "nearest_other_atom_there": "Al at 3.28 Å", "nearest_Al_there_had_they_not_moved": "2.06 Å", "nearest_Al_when_it_is_on_its_lattice_site": "2 at 2.47 Å"}, "by_the_learned_potential_alone": {"barrier_without_size_correction_eV": null, "energies_along_the_limiting_hop_without_size_correction_eV": [0.0, 0.24, 0.87, 1.4, 1.58, 1.73, 1.16, 0.27, 0.01], "limiting_hop_bows_by_Å": 0.5}}, "structure": {"cell": {"a": 13.5, "b": 10.442, "c": 6.806, "beta": 90.48}, "sites": [["Sr", "4e", 0, 0.0982, 0.25], ["Sr", "8f", 0.1221, 0.3704, 0.5381], ["Al", "8f", 0.205, 0.1234, 0.9189], ["As", "8f", 0.116, 0.3245, 0.0245], ["As", "8f", 0.159, 0.0822, 0.5741]], "relaxed_in": "r²SCAN+rVV10", "starting_structure": "a calculated one from the Materials Project"}, "ground_state": {"method": "r²SCAN+rVV10", "program": "dft", "energy_above_hull_meV_per_atom": 0, "magnetic_order": "none"}, "notes_on_the_results": {"notes": ["The supercell has 72 atoms and repeats every 12.5 Å, with the crystal's lattice held. The vacancy is made by removing As³⁻, against a uniform background charge, so no polaron goes with it. A real vacancy may take a lower charge than that. The lattice is r²SCAN+rVV10's, and HSE06's own could give another barrier. Nothing is added to HSE06 for the dispersion forces that the ground state's method has. The potential has no notion of charge, so its own energies may be those of another charge.", "As the potential relaxes it in this supercell, without DFT, the vacancy is lowest at As2. It is 0.15 eV higher at As1. As DFT relaxed As2, an atom moved 1.0 Å, so its energy may be another form's.", "The barrier isn't corrected for the strain between the defect and its periodic copies, which is often worth 0.1 eV. The potential's correction, from a cell of 288 atoms (19.1 Å), wasn't applied, since the potential misses HSE06's energy for a form or saddle here by over 0.2 eV. With the larger cell's energies, the potential's own barrier would go from 1.73 to 1.31 eV. No elastic band was run there, and its forms and saddles were only relaxed again, so one of them may have turned into another. By a sum over point charges, the charge's interaction with its copies makes the barrier too high by about 0.9 eV divided by the static permittivity, which wasn't calculated.", "For comparison, r²SCAN+rVV10 by the DFT code puts the limiting saddle 0.89 eV above the same form of the vacancy, in the same supercell, where HSE06 has 0.90.", "On the vacancy as r²SCAN+rVV10 had relaxed it, HSE06 found forces of 0.05 eV/Å (rms), for which the change from relaxing, under 0.02 eV, was only estimated. On the saddle as r²SCAN+rVV10 had relaxed it, HSE06 found forces of 0.07 eV/Å (rms), and took 1 step, which moved atoms by up to 0.08 Å.", "Of 21 candidate hops, the potential has a finished band for 9. With no correction for the cell's size, it has the limiting hop's top at 1.73 eV. The lowest hops that this calculation left to the potential are one from As1 to As1, of 4.40 Å along [1 0 −2], with its top at 2.11 eV; one from As2 to As1, of 4.02 Å, at 2.24 eV; one from As2 to As1, of 4.12 Å, at 2.56 eV. Those with no finished band include one from As2 to As1, of 4.54 Å, whose roughly relaxed middle lies at 3.29 eV.", "HSE06's barrier was sought only for the easiest path. In the semilocal functional, the easiest path takes 0.89 eV, and joining hops into one network in all three directions takes 2.53 eV, by a calculation that rests partly on structures which only the potential relaxed.", "The potential's own barrier has no value, since the top of a hop that may decide the barrier changes from 1.73 to 1.31 eV between supercells of 72 and 288 atoms. Taken as they stand, its energies give 1.73 eV in this supercell."]}, "run_times": {"this_property": ["HSE06 single point, 5 runs: from 21 s (18 atoms, 12 k-points) to 1.9 min (71 atoms, 1 k-point, charged cell) on 16 vCPUs (AMD EPYC), summing to 7.1 min.", "r²SCAN+rVV10 single point (18 atoms, 12 k-points): 12 s on 4 vCPUs (AMD EPYC).", "r²SCAN+rVV10 single point, 23 runs (71 atoms, 1 k-point, charged cell): 11 to 21 s each on 16 vCPUs (AMD EPYC), summing to 5.7 min.", "The learned potential PET-MAD, relaxations and nudged elastic bands for a vacancy's hops, then single points of the smaller cell in PET-OMat (71 atoms, at least 9 paths, minima and saddles relaxed again with 287 atoms): 4.6 min on 16 vCPUs (Intel Xeon).", "The learned potential PET-MAD, finite-difference Hessian to precondition DFT's steps, 3 runs (71 atoms): 46 to 49 s each on 4 vCPUs (AMD EPYC), summing to 2.4 min.", "Together these used 4.8 vCPU-hours."]}}